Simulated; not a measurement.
{"formula": "Ca2AmNbO6", "space_group": "Pc", "property": "refractive index and optical absorption", "method": {"name": "r²SCAN by independent particles, moved to HSE06's gap, without excitons, local fields, phonons or spin–orbit coupling", "program": "dft", "known_error": "We have no test on magnets, and in our tests on 54 other crystals with direct gaps over 1.2 eV, it missed the refractive index measured below the gap by 3% on average."}, "notes": ["Spin–orbit coupling, which is left out, splits a partly filled f shell, and may change the gap and this spectrum markedly.", "The onsets share the error of HSE06's gap. We have no test on such magnets, and in our tests on four magnetic dioxides of actinides HSE06 missed the measured gap by 0.3 eV on average.", "Coordinates of k are in the reciprocal axes of the conventional cell.", "The remaining notes are on the crystal's structure and ground state.", "Nearly all the compounds of Am from which the hull is built are copies of like elements' compounds, so a missing competing phase is likelier than usual.", "A partly filled 5f shell has several states in r²SCAN, and a calculation can end in one that is up to 0.1 eV per atom above the lowest, with another gap and another ranking of the magnetic orders. In our tests against measurement, r²SCAN bound trivalent americium too weakly, by about 0.8 eV for each Am atom, and tetravalent by 0.4. So it can make americium divalent where it really isn't.", "The ground state's moments on americium are the spins alone, without the orbital moments that spin–orbit coupling brings. In trivalent americium, the usual kind, the orbital moment cancels the spin, so americium may really have no moment.", "r²SCAN puts the filled 5f levels of americium too high and the empty ones too low, so the real gap may be much wider than r²SCAN's, as it was by 1.5 to 2 eV in our tests of three dioxides.", "The ground state's two gaps alone don't show whether spin–orbit coupling has inverted the bands.", "With spin–orbit coupling a gap in r²SCAN is usually too narrow, unless the bands are inverted, so it needn't be nearer the real one than the gap without.", "r²SCAN can choose the wrong magnetic order, or give one to a crystal that really has none."], "caution": "Some of these results are doubtful; see the notes after them.", "values": {"refractive_index_at_long_wavelengths": 2.0, "electronic_permittivity": 3.98, "refractive_index_at_589_nm": 2.04, "refractive_index_at_589_nm_by_polarisation": {"at 8° from c": 2.03, "along b": 2.03, "nearly perpendicular to the bc plane": 2.06}, "birefringence_at_long_wavelengths": 0.033, "birefringence_at_589_nm": 0.035, "abbe_number": 27, "onset_of_direct_absorption_at_1_per_μm_eV": 3.25, "onset_above_band_gap_eV": 0.07, "onset_of_direct_absorption_at_10_per_μm_eV": 3.39, "direct_absorption_at_589_nm_per_μm": 0, "efficiency_of_an_ideal_solar_cell_0.5_μm_thick_by_direct_absorption_percent": 2.1}, "structure": {"cell": {"a": 5.613, "b": 5.877, "c": 9.82, "beta": 124.44}, "sites": [["Ca", "2a", 0, 0.193, 0], ["Ca", "2a", 0.2353, 0.2506, 0.7488], ["Am", "2a", 0.4686, 0.3022, 0.4901], ["Nb", "2a", 0.7353, 0.2466, 0.2484], ["O", "2a", 0.085, 0.0693, 0.3089], ["O", "2a", 0.394, 0.4113, 0.2074], ["O", "2a", 0.5104, 0.0493, 0.6833], ["O", "2a", 0.6195, 0.3023, 0.0209], ["O", "2a", 0.8446, 0.1874, 0.4819], ["O", "2a", 0.9805, 0.4749, 0.8232]], "relaxed_in": "r²SCAN", "starting_structure": "a guess, made by putting other elements into another crystal's structure, with its cell estimated from like compounds, by learned potentials and a fit to DFT's volumes"}, "ground_state": {"method": "r²SCAN", "program": "dft", "energy_above_hull_meV_per_atom": 22, "magnetic_order": "ferromagnetic", "kind_of_order_is_decided_in_this_method": false}, "notes_on_the_results": {"notes": ["Every transition is moved up by 2.62 eV, which makes the least direct gap 3.25 eV, as in HSE06. The band gap in HSE06 is 3.19 eV, and without phonons nothing is absorbed between the two.", "The transition across r²SCAN's least direct gap, at the zone-boundary point k = (0, 0.5, 0), is weak: its Kane energy 2|p|²/m is 0.01 eV, as a mean over polarisations. No transition at that point up to 3.0 eV higher has a mean Kane energy of 1 eV.", "The polarisations' onsets lie close together: their spread, from where one reaches 1 per μm to where all do, is 0.04 eV.", "Up to 10 eV, the mean ε₂, smoothed by 0.1 eV, has peaks of 1.2 at 3.5 eV, 1.6 at 5.5 eV and 5.8 at 7.9 eV.", "Sunlight (AM1.5G) offers 1.1 mA/cm² above the band gap of 3.19 eV, of which a film 500 nm thick on a mirror, with no reflection at its front, absorbs 0.8 by direct transitions. With only the radiative loss of a perfect absorber with that gap, a film's efficiency would be 2.1%. That is as uncertain as the absorption near the edge.", "The shift exceeds the gap that it corrects, so the strength of the absorption near the edge is uncertain. Where that absorption is strong, the index is uncertain too, even at long wavelengths. In a magnet one shift for all transitions is crude, and those within an ion's own shell, which colour many such crystals, are missing. With Am, spin–orbit coupling could lower the edge by anything from almost nothing to about 1.2 eV, and no value from this spectrum is corrected for that. If p, d or f levels of Am form a band edge, spin–orbit coupling mixes them, which can brighten a weak or forbidden transition, though not one that parity forbids. r²SCAN misplaces the f levels of Am, so the transitions from or to them are unreliable.", "The remaining notes are on the crystal's structure and ground state.", "The magnetic order is undecided, since the lowest states are too close to rank with confidence.", "The gap depends on the order: in r²SCAN and on the same k-points, another state, with opposed spins and no net moment, has a gap that is 0.10 eV wider."]}, "run_times": {"this_property": ["HSE06 single point with band energies, 2 runs (20 atoms, 36 k-points, bands at 6 k-points, spin-polarised): 4.8 to 12 min each on 16 vCPUs.", "PBEsol+U single point, 2 runs (20 atoms, 12 k-points, spin-polarised): 41 to 62 s each on 4 vCPUs (Intel Xeon).", "PBEsol+U search for the lowest filling of the orbitals (20 atoms, 12 k-points, spin-polarised, light settings): 2.8 min on 4 vCPUs (Intel Xeon).", "r²SCAN single point with independent-particle optics, 2 runs (20 atoms, 192 k-points, spin-polarised): 3.8 min (1 k-point for the optics, 80 empty bands) and 7.3 min (113 empty bands, k·p interpolation between the k-points) on 16 vCPUs.", "Together these used 7.8 vCPU-hours."]}}